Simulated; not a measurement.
{"reaction": "[SiO₂(OH)₂]²⁻ + C₂H₅NO₂ ⇌ [SiO(C₂H₃NO₂)(OH)₂]²⁻ + H₂O", "what": "Exchange of hydroxide, oxide or water for C₂H₅NO₂, to give Si(IV) with 1 × acetohydroxamate, at a net charge of −2", "ligand": {"name": "acetohydroxamate", "as_a_neutral_molecule": "C₂H₅NO₂", "SMILES_without_its_movable_protons,_and_with_its_donors_numbered": "CC(=[O:1])[N-:3][O-:2]"}, "about": "An equilibrium in water at 25 °C and infinite dilution, of the sort that decides what wet etches, cleans and polishes dissolve and keep in solution. A complex here has one central atom, and is given in its lowest form found, with whatever number of bound waters that has. Ions and ligands are crossed to fill series, so many of these species would really precipitate, polymerise or react further, or form too slowly to be seen, and none of that is considered.", "series": ["Exchange of hydroxide, oxide or water for C₂H₅NO₂, to give M(IV) with 1 × acetohydroxamate, at a net charge of −2", "Exchange of hydroxide, oxide or water for L, with a charge of 0, to give Si(IV) with 1 × L, at a net charge of −2", "Exchange of hydroxide, oxide or water for C₂H₅NO₂, to give Si(IV) with n × acetohydroxamate, at a net charge of −2", "Exchange of hydroxide, oxide or water for C₂H₅NO₂, to give Si(IV) with 1 × acetohydroxamate, at a net charge of q"], "method": {"solvent": "There are two models of the water, both inside a continuum. The fuller one gives each solute 12 explicit outer waters, beyond any that are bound to its centre. The other has no outer waters. The continuum has no hydrogen bonds, and hydrates small or highly charged ions too weakly, so without outer waters a reaction that neutralises charge is often too favourable by many powers of ten.", "structures": "The learned potential OrbMol-v2, with a cheap continuum and corrections from DFT, searched the number of bound waters, the donors, the protons' places, the shape and the conformation. The lowest forms were then relaxed in B3LYP-D4 by PySCF, in C-PCM water with SMD's radii, with def2-SVP on H to F, def2-TZVP on heavier atoms (less the main groups' f functions), and diffuse functions on N, chalcogens and halogens. They were ranked by their free energy in ωB97M-V, the main method, less 8 kJ/mol for each bound water, which is our estimate of its gain from outer waters. The lowest was given outer waters, as were any close second and any likely form with one or two more bound waters, which may last only among outer ones. The lowest of those was then taken, by that method and the potential's vibrations, or by DFT's own where those were in doubt. It's used in every method. The model with no outer waters uses the form from which that cluster was begun, which needn't be its own lowest. Except under its clusters, a species is described below as it is with no outer waters.", "outer_waters": "The learned potential searched about 250 arrangements of the outer waters on that form, and B3LYP-D4 relaxed the whole of the likeliest cluster in which the solute keeps its protons and ligands. Its vibrations are from one-sided differences of DFT's forces, less the potential's estimate of their anharmonic error. A solute X has the chemical potential of X(H₂O)₁₂, less that of (H₂O)₁₂ at a twelfth of the liquid's concentration. One minimum so stands for the liquid's many arrangements. Bound waters may come off as it relaxes, which leaves more than 12 outer ones, and those further ones are subtracted at water's own chemical potential. The solute's conformation isn't searched again among the waters, so it may keep an inner hydrogen bond that they would really open. A free ligand, or an ion with only water's ligands, usually has the mean of two or three independent searches. Any CCSD(T) value with outer waters is ωB97M-V's, plus what CCSD(T) changes in the reaction without them, in which each proton is for this counted as H₃O⁺ less H₂O. There is none if a species has another form among the waters.", "free_energies": "All methods share the terms for nuclear motion: a rigid rotor with B3LYP-D4's unscaled harmonic vibrations, from differences of its forces, with Grimme's free-rotor entropy for modes under about 100 cm⁻¹. Small imaginary wavenumbers, which waters' nearly free turns often give, count as real. The terms include the spin's multiplicity and the symmetry number, which for a complex and its clusters is that of its donors on the nearest ideal polyhedron, halved if it's chiral and its ligand isn't. A linear complex has the whole molecule's, if that is larger. Other forms, conformers and orbital degeneracy aren't counted. Solutes are at 1 mol/L, and water is the pure liquid.", "energies": "Final energies are single points by PySCF, in the def2-TZVPD basis with density fitting, in SMD's continuum of water at 25 °C, with SMD18's radii for Br and I and at least 2 Å for each metal. Elements past Kr have def2's scalar-relativistic core potentials, and there is no other relativity, no spin–orbit coupling and no counterpoise correction. The second continuum is C-PCM, with 1.2 times the van der Waals radii (1.32 Å for H, and at least 2.4 Å for metals) and no surface tensions. The values in a vacuum are on the same structures. There most ions with two or more negative charges don't bind their last electrons, which only the basis holds in. CCSD(T) is a composite estimate of its basis limit in a vacuum, with ωB97M-V's solvation energy added: Hartree–Fock in quadruple zeta, MP2's correlation extrapolated from triple and quadruple zeta (both by PySCF), and Psi4's DLPNO-CCSD(T) less its local MP2 in triple zeta, with its normal cut-offs, but for a tight one on pairs and looser ones on triples. The bases are jun-cc-pV(n+d)Z for H, B to F and Al to Cl, cc-pwCVnZ for the d block, and aug-cc-pwCVnZ less its highest diffuse shell for the heavier p block, with core potentials from Cu on. The d block's outer cores and the heavier p block's d shells are correlated, and other cores are frozen. On 14 small reactions of ours, the local approximation was 0.014 eV (0.6% of their mean size) from canonical CCSD(T) on average, and at most 0.04 eV (3%), and bound every complex a little too weakly.", "water": "With outer waters, a water molecule's chemical potential is the step from (H₂O)₁₂ to (H₂O)₁₃, by the means of about 16 searches of each. Without them, it's that of one molecule in the continuum, at 55.34 mol/L.", "properties": "Charges, spins and Wiberg's bond orders are of ωB97M-V's orbitals in SMD, in intrinsic atomic orbitals that are built on the free atoms' Hartree–Fock orbitals. The frontier levels are that calculation's too, where the lowest empty one is often a diffuse state, and the dipole is about the centre of mass.", "tests": "Of 464 species that were searched again with twice the starts, 13 came out over 14 kJ/mol lower with outer waters, which is 2.5 powers of ten in a constant, and 13 as much higher. The largest fall was 25 kJ/mol. Of 925 searches of outer waters on ions that had several, 1 ended over 25 kJ/mol above their middle one, or the lower of two. Such a stray is left out, but wouldn't be noticed in a complex with a ligand, which nearly always has only one. In 189 reactions with no outer waters, ωB97M-V/def2-QZVPPD was 2.9 kJ/mol from the main method on average (4.2% of their free energies' mean size). In 189 reactions with no outer waters, ωB97M-V by Psi4 was 0.9 kJ/mol from the main method on average (1.3% of their free energies' mean size).", "runs": "The runs below include those on rival forms, whose warnings needn't apply to the forms that are used."}, "results": [{"model": "with 12 outer waters", "equation": "[SiO₂(OH)₂]²⁻ + C₂H₅NO₂ ⇌ [SiO(C₂H₃NO₂)(OH)₂]²⁻ + H₂O", "known_error": "We found too few measured constants of this sort to check it. As a rough guide, this is the check of our binding constants. Against 553 binding constants that were measured, or follow from measured constants, ωB97M-V's values with 12 outer waters were 2.5 powers of ten off on average (50% of their mean size), with a mean error of +1.8.", "scatter": "Independent searches of one solute's outer waters scatter by about 6 kJ/mol, which here is a standard deviation of about 1.3 in the value.", "log₁₀ K of exchange": {"ωB97M-V": -0.3, "PBE0-D3(BJ)": -1.1, "r²SCAN-D4": -1.4, "CCSD(T)": 1.5}, "agreement": "The 4 methods differ in sign, and span 2.9. They share the structures and the model of the water, whose errors aren't in that spread."}, {"model": "with no outer waters", "equation": "[SiO₂(OH)₂]²⁻ + C₂H₅NO₂ ⇌ [SiO(C₂H₃NO₂)(OH)₂]²⁻ + H₂O", "known_error": "We found too few measured constants of this sort to check it. As a rough guide, this is the check of our binding constants. Against 553 binding constants that were measured, or follow from measured constants, ωB97M-V's values with no outer waters were 9.3 powers of ten off on average (185% of their mean size), with a mean error of +9.3.", "log₁₀ K of exchange": {"ωB97M-V": 4.9, "PBE0-D3(BJ)": 4.2, "r²SCAN-D4": 5.0, "LC-ωPBE-D3(BJ)": 3.3, "CCSD(T)": 6.7}, "agreement": "The 5 methods agree in sign, and span 3.4, or 69% of ωB97M-V's value. They share the structures and the model of the water, whose errors aren't in that spread.", "in_another_continuum": {"ωB97M-V in C-PCM": 8.3}}], "free_energy's_parts_kJ_per_mol": {"ωB97M-V energy in a vacuum": -194.6, "ωB97M-V SMD solvation": 149.2, "B3LYP-D4 nuclear motion, with spin and symmetry": 17.3, "total with no outer waters": -28.2, "ωB97M-V change to the model with outer waters": 29.8, "total with 12 outer waters": 1.7}, "second_search": {"about": "The species were searched again, with twice the starts and other random numbers, and their outer waters once more. The record's other values are the first search's.", "equation": "[SiO₂(OH)₂]²⁻ + C₂H₅NO₂ ⇌ [SiO(C₂H₃NO₂)(OH)₂]²⁻ + H₂O", "ωB97M-V's log₁₀ K of exchange": {"with 12 outer waters": 0.1, "with no outer waters": 5.4}, "ωB97M-V_free_energy_above_the_first_search's_form_with_no_outer_waters_kJ_per_mol": {"[SiO₂(OH)₂]²⁻": 0.6, "C₂H₅NO₂": 0.3, "[SiO(C₂H₃NO₂)(OH)₂]²⁻": -1.9}}, "species": [{"species": "[SiO₂(OH)₂]²⁻", "spin": "singlet", "coordination_number": 4, "shape": "tetrahedral", "bonds_to_the_centre": [{"donor": "O", "B3LYP-D4_lengths_Å": [1.593, 1.598], "ωB97M-V_bond_orders": [1.0, 1.0]}, {"donor": "OH", "B3LYP-D4_lengths_Å": [1.719, 1.719], "ωB97M-V_bond_orders": [0.59, 0.59]}], "ωB97M-V_charges_e": {"Si": 1.77, "OH, on average": -0.59, "O, on average": -1.3}, "most_positive_proton": {"on": "O", "ωB97M-V_charge_e": 0.391, "B3LYP-D4_bond_length_Å": 0.967}, "ωB97M-V_levels_eV": {"highest filled": -8.659, "lowest empty": 0.927}, "ωB97M-V_dipole_D": 7.81, "ωB97M-V_SMD_solvation_energy_kJ_per_mol": -1032.9, "CCSD_T1_diagnostic": 0.0175, "B3LYP-D4_zero_point_energy_kJ_per_mol": 88.7, "symmetry_number": 2, "searched": {"relaxations by the learned potential": 264, "constitutions ranked by DFT": 9, "forms that DFT began to relax": 7}, "its_clusters_with_outer_waters": [{"hydrogen_bonds_given_to_the_outer_waters": 2, "hydrogen_bonds_taken_from_them": 8, "ωB97M-V_charge_on_them_e": -0.68, "B3LYP-D4_bonds_to_the_centre_Å": {"O": [1.605, 1.613], "OH": [1.678, 1.679]}, "ωB97M-V_chemical_potential_less_that_with_no_outer_waters_kJ_per_mol": -88.7}, {"hydrogen_bonds_given_to_the_outer_waters": 2, "hydrogen_bonds_taken_from_them": 8, "ωB97M-V_charge_on_them_e": -0.65, "B3LYP-D4_bonds_to_the_centre_Å": {"O": [1.605, 1.615], "OH": [1.678, 1.683]}, "ωB97M-V_chemical_potential_less_that_with_no_outer_waters_kJ_per_mol": -84.2}, {"hydrogen_bonds_given_to_the_outer_waters": 2, "hydrogen_bonds_taken_from_them": 8, "ωB97M-V_charge_on_them_e": -0.67, "B3LYP-D4_bonds_to_the_centre_Å": {"O": [1.61, 1.61], "OH": [1.667, 1.688]}, "ωB97M-V_chemical_potential_less_that_with_no_outer_waters_kJ_per_mol": -87.5}]}, {"species": "C₂H₅NO₂", "spin": "singlet", "the_ligands'_movable_protons_are_on": {"amide N": 1, "O on N": 1}, "most_positive_proton": {"on": "O", "ωB97M-V_charge_e": 0.414, "B3LYP-D4_bond_length_Å": 0.982}, "ωB97M-V_most_negative_donor's_charge_e": -0.68, "ωB97M-V_levels_eV": {"highest filled": -9.437, "lowest empty": 1.103}, "ωB97M-V_dipole_D": 4.94, "ωB97M-V_SMD_solvation_energy_kJ_per_mol": -39.8, "CCSD_T1_diagnostic": 0.0153, "B3LYP-D4_zero_point_energy_kJ_per_mol": 201.1, "symmetry_number": 1, "searched": {"relaxations by the learned potential": 132, "constitutions ranked by DFT": 3, "forms that DFT began to relax": 4}, "its_clusters_with_outer_waters": [{"hydrogen_bonds_given_to_the_outer_waters": 2, "hydrogen_bonds_taken_from_them": 3, "ωB97M-V_charge_on_them_e": -0.04, "ωB97M-V_chemical_potential_less_that_with_no_outer_waters_kJ_per_mol": 6.0}, {"hydrogen_bonds_given_to_the_outer_waters": 2, "hydrogen_bonds_taken_from_them": 3, "ωB97M-V_charge_on_them_e": 0.0, "ωB97M-V_chemical_potential_less_that_with_no_outer_waters_kJ_per_mol": 9.5}, {"hydrogen_bonds_given_to_the_outer_waters": 2, "hydrogen_bonds_taken_from_them": 3, "ωB97M-V_charge_on_them_e": -0.02, "ωB97M-V_chemical_potential_less_that_with_no_outer_waters_kJ_per_mol": 3.8}]}, {"species": "[SiO(C₂H₃NO₂)(OH)₂]²⁻", "spin": "singlet", "coordination_number": 4, "shape": "tetrahedral", "bonds_to_the_centre": [{"donor": "O on N of C₂H₃NO₂", "B3LYP-D4_lengths_Å": [1.688], "ωB97M-V_bond_orders": [0.63]}, {"donor": "O", "B3LYP-D4_lengths_Å": [1.571], "ωB97M-V_bond_orders": [1.1]}, {"donor": "OH", "B3LYP-D4_lengths_Å": [1.664, 1.677], "ωB97M-V_bond_orders": [0.69, 0.66]}], "ωB97M-V_charges_e": {"Si": 1.83, "C₂H₃NO₂": -1.45, "O": -1.24, "OH, on average": -0.57}, "most_positive_proton": {"on": "O", "ωB97M-V_charge_e": 0.407, "B3LYP-D4_bond_length_Å": 0.968}, "ωB97M-V_levels_eV": {"highest filled": -8.337, "lowest empty": 0.946}, "ωB97M-V_dipole_D": 4.74, "ωB97M-V_SMD_solvation_energy_kJ_per_mol": -892.8, "CCSD_T1_diagnostic": 0.0157, "B3LYP-D4_zero_point_energy_kJ_per_mol": 228.7, "symmetry_number": 1, "searched": {"relaxations by the learned potential": 176, "constitutions ranked by DFT": 26, "forms that DFT began to relax": 9}, "other_forms": [{"form": "[Si(C₂H₃NO₂)(OH)₄]²⁻", "spin": "singlet", "shape": "trigonal bipyramidal", "donors": {"O on N of C₂H₃NO₂": 1, "OH": 4}, "free_energy_above_it_with_no_outer_waters_kJ_per_mol": {"ωB97M-V": 8.8, "PBE0-D3(BJ)": 9.5, "r²SCAN-D4": 6.2, "LC-ωPBE-D3(BJ)": 8.6}}], "B3LYP-D4_harmonic_wavenumbers_cm⁻¹": "30 89 142 182 199 230 269 298 331 351 391 416 471 616 656 733 757 777 800 880 911 986 1011 1037 1043 1168 1336 1387 1420 1427 1580 3029 3104 3141 3208 3820", "B3LYP-D4_atoms_Å": "Si 0.000 0.000 0.000; C -2.656 0.607 3.794; C -1.508 0.128 2.929; O -1.278 -1.137 2.870; N -0.859 1.089 2.304; O 0.278 0.587 1.558; H -2.770 1.699 3.769; H -3.593 0.137 3.454; H -2.486 0.287 4.836; O -0.629 1.008 -1.029; O 1.530 -0.536 -0.428; O -0.872 -1.396 0.246; H -1.037 -1.500 1.224; H 2.046 0.091 -0.955", "forms_compared_with_outer_waters": {"about": "Each is from its own search, and as DFT left it. Their free energies are by ωB97M-V and the learned potential's vibrations, and are unsure by about 10 kJ/mol. ", "forms": [{"form": "[SiO(C₂H₃NO₂)(OH)₂]²⁻", "spin": "singlet", "shape": "tetrahedral", "donors": {"O on N of C₂H₃NO₂": 1, "O": 1, "OH": 2}, "free_energy_kJ_per_mol": 0}, {"form": "[Si(C₂H₃NO₂)(OH)₄]²⁻", "spin": "singlet", "shape": "trigonal bipyramidal", "donors": {"O on N of C₂H₃NO₂": 1, "OH": 4}, "free_energy_kJ_per_mol": 26}]}, "its_clusters_with_outer_waters": [{"hydrogen_bonds_given_to_the_outer_waters": 1, "hydrogen_bonds_taken_from_them": 9, "ωB97M-V_charge_on_them_e": -0.63, "B3LYP-D4_bonds_to_the_centre_Å": {"O on N of C₂H₃NO₂": [1.679], "O": [1.586], "OH": [1.643, 1.662]}, "ωB97M-V_chemical_potential_less_that_with_no_outer_waters_kJ_per_mol": -59.6}], "the_first_cluster's_B3LYP-D4_atoms_Å": "Si 0.000 0.000 0.000; C -2.849 0.331 3.704; C -1.593 0.081 2.908; O -1.027 -1.074 2.980; N -1.191 1.089 2.167; O 0.035 0.804 1.474; H -3.240 1.345 3.548; H -3.615 -0.404 3.413; H -2.637 0.185 4.775; O -0.449 0.856 -1.258; O 1.551 -0.538 -0.070; O -1.041 -1.276 0.228; H -1.074 -1.548 1.173; H 2.040 -0.464 -0.937; O 0.698 3.127 -1.915; H 0.290 3.402 -2.749; H 0.256 2.254 -1.671; O 1.685 2.939 1.897; H 1.140 2.123 1.793; H 1.175 3.610 1.381; O -2.854 1.913 -1.296; H -1.929 1.516 -1.338; H -3.048 2.239 -2.187; O 4.020 2.368 0.649; H 4.656 3.049 0.913; H 3.176 2.605 1.121; O 0.079 4.591 0.358; H -0.787 4.189 0.621; H 0.292 4.154 -0.499; O 0.283 -0.044 -3.659; H 0.238 0.709 -4.266; H -0.051 0.306 -2.783; O 1.656 -1.697 2.614; H 0.722 -1.417 2.766; H 1.850 -1.369 1.716; O -2.274 3.331 1.060; H -2.574 2.966 0.199; H -1.918 2.524 1.539; O 2.786 -0.254 -2.435; H 1.977 -0.215 -2.997; H 3.062 0.693 -2.341; O -1.980 -2.945 4.657; H -1.439 -3.726 4.472; H -1.635 -2.247 4.035; O -3.746 -0.548 -0.245; H -2.836 -0.870 -0.073; H -3.594 0.332 -0.650; O 3.368 2.399 -2.034; H 3.636 2.420 -1.084; H 2.434 2.716 -2.031"}], "run_times": ["a search by a learned potential (OrbMol-v2, with a cheap continuum), with single points by B3LYP-D4 in C-PCM water in PySCF, 3 runs (3 to 13 atoms): 18 to 65 s each on 8 vCPUs (AMD EPYC, Intel Xeon).", "relaxation of the likeliest forms by B3LYP-D4 in C-PCM water, in PySCF, 6 runs (3 to 13 atoms): 17 to 131 s each on 4 vCPUs (AMD EPYC).", "a search by a learned potential (OrbMol-v2, with a cheap continuum), with single points and forces by B3LYP-D4 in C-PCM water in PySCF, 2 runs (13 to 20 atoms): 115 to 462 s each on 8 vCPUs (AMD EPYC).", "vibrations by B3LYP-D4 in C-PCM water, in PySCF, 5 runs (3 to 10 atoms): 5 to 99 s each on 4 vCPUs (AMD EPYC).", "def2-TZVPD single points in PySCF, in four functionals in SMD water, and in ωB97M-V also in C-PCM and a vacuum, 18 runs (3 to 17 atoms): 11 to 427 s each on 4 vCPUs (AMD EPYC, Intel Xeon).", "a search for forms with more bound waters by a learned potential (OrbMol-v2, with a cheap continuum), with single points by B3LYP-D4 in C-PCM water in PySCF, 4 runs (13 to 20 atoms): 33 to 57 s each on 8 vCPUs (AMD EPYC).", "a search of outer waters by a learned potential (OrbMol-v2, with a cheap continuum), 13 runs (43 to 56 atoms): 430 to 1,293 s each on 32 vCPUs (AMD EPYC, Intel Xeon).", "relaxation with outer waters by B3LYP-D4 in C-PCM water, in PySCF, 13 runs (43 to 56 atoms): 311 to 1,036 s each on 16 vCPUs (AMD EPYC, Intel Xeon).", "vibrations with outer waters by B3LYP-D4 in C-PCM water, in PySCF, 12 runs (43 to 50 atoms): 1,458 to 2,098 s each on 32 vCPUs (AMD EPYC, Intel Xeon).", "def2-TZVPD single points in PySCF, in three functionals in SMD water, 12 runs (43 to 53 atoms): 539 to 1,204 s each on 16 vCPUs (AMD EPYC, Intel Xeon).", "relaxation of the likeliest forms by B3LYP-D4 in C-PCM water, in PySCF, 2 runs (20 atoms): 317 to 702 s each on 8 vCPUs (AMD EPYC).", "vibrations by B3LYP-D4 in C-PCM water, in PySCF, 4 runs (14 to 17 atoms): 166 to 237 s each on 16 vCPUs (AMD EPYC, Intel Xeon).", "a search by a learned potential (OrbMol-v2, with a cheap continuum), with single points by B3LYP-D4 in C-PCM water in PySCF (13 atoms): 96 s on 16 vCPUs (AMD EPYC).", "a search by a learned potential (OrbMol-v2, with a cheap continuum), with single points and forces by B3LYP-D4 in C-PCM water in PySCF, 3 runs (10 to 20 atoms): 90 to 348 s each on 16 vCPUs (AMD EPYC, Intel Xeon).", "def2-TZVPD single points in PySCF, in three functionals in SMD water (56 atoms): 719 s on 32 vCPUs (AMD EPYC)."]}